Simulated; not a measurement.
{"formula": "Mn2GeSe4", "space_group": "Pnma", "property": "magnetic ordering temperature, exchange couplings and magnons", "method": {"name": "r²SCAN linear response, with a classical Monte Carlo", "program": "The DFT code and UppASD 6.0.2"}, "notes": ["These values belong to the calculated collinear order, which may well not be the real one, and another order would have others.", "The spins are turned slightly, with all the electrons free to relax, and the energy is mapped on E = −Σ J e·e over pairs of unit vectors, so a positive J favours parallel spins.", "The model leaves out anisotropy, which can hold a collinear order against a small gain.", "The Curie–Weiss temperature is much rougher than an ordering temperature, and can have the wrong sign where couplings compete.", "A coupling's neighbours are the number of such pairs that an atom of its first site has, on average.", "With the same couplings, quantum spins S would have mean-field and Curie–Weiss temperatures (S + 1)/S times as large as these classical ones.", "An element's sites are numbered as they come in the structure.", "The remaining notes are on the crystal's structure and ground state.", "A non-collinear magnetic order, of which none was calculated, may be lower.", "r²SCAN can choose the wrong magnetic order, or give one to a crystal that really has none."], "caution": "Some of these results are doubtful; see the notes after them.", "structure": {"cell": {"a": 13.373, "b": 7.771, "c": 6.324}, "sites": [["Mn", "4a", 0, 0, 0], ["Mn", "4c", 0.2309, 0.25, 0.4962], ["Ge", "4c", 0.4119, 0.25, 0.9121], ["Se", "4c", 0.0732, 0.25, 0.7472], ["Se", "4c", 0.4074, 0.25, 0.2823], ["Se", "8d", 0.1686, 0.5128, 0.2458]], "relaxed_in": "r²SCAN", "starting_structure": "a measured one from the Crystallography Open Database"}, "values": {"neel_temperature_K": null, "mean_field_temperature_K": null, "curie_weiss_temperature_K": -293, "model_keeps_the_order": false, "magnon_bandwidth_meV": null, "mean_spins_with_what_they_induce_μB": {"Mn1": 4.94, "Mn2": 4.9}, "chief_couplings": [{"pair": "Mn1–Mn1", "distance_Å": 3.89, "neighbours": 2, "spins": "parallel", "J_meV": -3.2}, {"pair": "Mn1–Mn2", "distance_Å": 4.09, "neighbours": 2, "spins": "parallel", "J_meV": -3.4}, {"pair": "Mn1–Mn2", "distance_Å": 4.81, "neighbours": 2, "spins": "opposed", "J_meV": -8.6}, {"pair": "Mn1–Mn2", "distance_Å": 4.84, "neighbours": 2, "spins": "opposed", "J_meV": -9.8}, {"pair": "Mn2–Mn2", "distance_Å": 5.04, "neighbours": 4, "spins": "opposed", "J_meV": -6.9}, {"pair": "Mn2–Mn2", "distance_Å": 7.3, "neighbours": 2, "spins": "parallel", "J_meV": -2.7}]}, "ground_state": {"method": "r²SCAN", "program": "dft", "energy_above_hull_meV_per_atom": 6, "magnetic_order": "antiferromagnetic"}, "notes_on_the_results": {"notes": ["In this calculation it is an insulator. The moment on Se2 (0.15 μB) counts as induced, and not as a spin. Induced moments are by Hirshfeld's partitioning.", "All of one atom's couplings add up to: Mn1 +15.5, Mn2 +46.3 meV. In such a sum each counts as positive where it favours this order. The model fades them out between 7 and 14 Å, and each sum is of the faded ones, though the chief couplings are given whole. In the model, parallel spins lie 53 meV per spin above this order, with the structure held.", "Cooled in UppASD, the model ends in a spiral or canted state, 1.2 meV per spin below this order. That gain is 7.4% of the cooled state's energy. In that state the Mn1–Mn2 pairs at 4.09 Å that are parallel in this order have a mean cosine of −0.42, and the Mn2–Mn2 pairs at 5.04 Å that are opposed in this order have a mean cosine of −0.24.", "In a classical Monte Carlo (UppASD) the cooled state orders at 56 K, against 136 K in mean field. Since that state isn't the collinear order that was calculated, neither of its temperatures is given as a value. Couplings from small turns may not hold so far from the calculated order, so they suggest only that turning some spins would lower it.", "The response is on a k-mesh of 64 points, with a smearing of 0.05 eV.", "For Cr, Mn, Fe and Ni, r²SCAN's couplings are usually too strong (judging by Alaei et al., arXiv:2504.15764). Classical spins order too low, which partly hides that in the temperature.", "The remaining notes are on the crystal's structure and ground state.", "Without a U, the gap in r²SCAN of a compound with moments on an open d shell can be several times too narrow."]}, "run_times": {"this_property": ["r²SCAN single point (28 atoms, 24 k-points, spin-polarised, light settings): 20 s on 16 vCPUs (AMD EPYC).", "r²SCAN single point with exchange couplings (28 atoms, 64 k-points, spin-polarised): 7.9 min on 16 vCPUs (Intel Xeon).", "UppASD, classical Heisenberg Monte Carlo temperature scan with the model's ground state (8 spins and 568 couplings per cell, supercells of some thousands of spins): 2.5 min on 2 vCPUs (AMD EPYC).", "Together these used 2.3 vCPU-hours."]}}